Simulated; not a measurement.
{"formula": "Y3MgN", "space_group": "Cmmm", "property": "Bader charges", "method": {"name": "r²SCAN, with Bader's analysis of the density", "program": "our DFT code", "known_error": "In our tests on over 100 crystals, our DFT code's and VASP's mean charges of an element differed by 0.01 e in the median, and by about 0.3 e at most, in perchlorates, where our DFT code's match a calculation with all the electrons."}, "notes": ["Sites are numbered by element in the order of the structure's list, and are given only where an element's atoms differ by 0.05 e or more.", "A Bader charge is not an oxidation state: in a salt it's usually smaller, and in an alloy it also counts how the atoms share the space.", "Our own script averages the atoms' charges, and gives any maximum of the density on a bond between two like atoms of a non-metal or metalloid to those atoms.", "Electrons between the atoms, as in an electride, count as an atom's unless the density has a maximum there."], "caution": "The crystal's structure or ground state is in some doubt; see the notes after the results.", "structure": {"cell": {"a": 6.983, "b": 13.853, "c": 4.862}, "sites": [["Y", "4e", 0.25, 0.25, 0], ["Y", "4g", 0.2351, 0, 0], ["Y", "4j", 0, 0.1358, 0.5], ["Mg", "4j", 0, 0.3812, 0.5], ["N", "4i", 0, 0.1298, 0]], "relaxed_in": "r²SCAN", "starting_structure": "a calculated one from the Alexandria database"}, "values": {"mean_charges_e": {"Y": 1.15, "Mg": -1.34, "N": -2.1}, "charges_of_unlike_sites_e": {"Y1": 1.17, "Y2": 1.33, "Y3": 0.95}, "mean_basin_volumes_Å3": {"Y": 21.6, "Mg": 36.1, "N": 16.7}}, "ground_state": {"method": "r²SCAN", "program": "our DFT code", "energy_above_hull_meV_per_atom": 27, "magnetic_order": "none"}, "notes_on_the_results": {"notes": ["The remaining notes are on the crystal's structure and ground state.", "Another structure of this formula, one from Alexandria in space group Pm-3m, lies 25 meV per atom below the crystal."]}, "run_times": {"this_property": ["Our DFT code, r²SCAN single point with Bader charges (10 atoms, 360 k-points): 28 s on 4 vCPUs (AMD EPYC)."]}}